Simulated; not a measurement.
{"formula": "Cu2HgGeS4", "space_group": "I-42m", "property": "point defect", "of": {"defect": "S vacancy"}, "method": {"name": "r²SCAN supercell at one k-point, searched from several starting structures in PBEsol, corrected for its size, and set against HSE06's band edges", "program": "VASP 6.6.1, with our DFT code for the band edges and the permittivity, and pydefect 0.10.1 for the correction", "known_error": "Seven anion vacancies' levels were 0.6 eV from measured ones on average; formation energies were 0.5 eV off for Schottky and Frenkel pairs, nearly all in halides, and a like calculation of neutral oxygen vacancies was 0.8 eV off."}, "notes": ["Charges from +2 to −2 were calculated, in a supercell of 48 atoms whose images lie 10.2 Å apart. There, at one mean-value k-point, away from Γ, VASP relaxed 13 defect structures with PBEsol, and then, with r²SCAN, the best at each charge that the defect held. A relaxation stops, often at its first step in the second functional, once it is predicted to gain under 4 meV more in the first or 8 meV in the second, and that gain is counted. One that runs out of steps may have up to 50 meV left. The size correction (after Kumagai and Oba) uses a static permittivity of 12.3 to 15.0 by axis, from our DFT code's perturbation theory with r²SCAN. That functional gives this crystal a direct gap of only 0.31 eV, so the permittivity is a rough one, from a coarse k-mesh that avoids the points of high symmetry.", "Only the nearest neighbours are listed, so longer bonds may be left out.", "The remaining notes are on the crystal's structure and ground state.", "The ground state's two gaps alone don't show whether spin–orbit coupling has inverted the bands.", "r²SCAN puts Cu's and Ag's filled d levels too high, so such a compound's gap is typically 0.6 to 1.1 eV too narrow, and can close."], "caution": "Some of these results are doubtful; see the notes after them.", "structure": {"cell": {"a": 5.507, "c": 10.492}, "sites": [["Cu", "4d", 0, 0.5, 0.25], ["Hg", "2a", 0, 0, 0], ["Ge", "2b", 0, 0, 0.5], ["S", "8i", 0.2251, 0.2251, 0.365]], "relaxed_in": "r²SCAN", "starting_structure": "a measured one from the Crystallography Open Database"}, "values": {"host_band_gap_eV": 1.08, "stable_charges": [0], "transition_levels": [], "formation_energy_with_fermi_level_at_valence_band_top_eV": {"0": 1.03, "-2": 3.25}, "formation_energy_with_fermi_level_in_mid_gap_eV": 1.03, "growth_for_these_energies": {"favours_the_defect": "most", "chemical_potentials_from_elements_at_0_K_eV": {"S": -0.49}, "in_equilibrium_with": ["elemental Hg", "solid GeS₂ from the Materials Project", "solid Cu₅Ge₂S₇ (structure by analogy)"]}, "opposite_growth": {"chemical_potentials_from_elements_at_0_K_eV": {"S": -0.46}, "in_equilibrium_with": ["solid GeS₂ from the Materials Project", "solid HgS from the Materials Project", "solid Cu₅Ge₂S₇ (structure by analogy)"], "adds_to_formation_energy_eV": 0.03}}, "ground_state": {"method": "r²SCAN", "program": "our DFT code", "energy_above_hull_meV_per_atom": 0, "magnetic_order": "none"}, "notes_on_the_results": {"notes": ["Aligned by the mean electrostatic potential, HSE06's valence-band top lies 0.62 eV below r²SCAN's, and its conduction-band bottom 0.14 eV above r²SCAN's, whose gap is 0.33 eV with the supercell's settings. These values leave out spin–orbit coupling, which narrows the ground state's gap by 0.03 eV. Unless it is said below, a deep level stays put while those edges move, so its depth changes by that edge's shift.", "The defect is neutral at every Fermi level, with no level in the gap. No negative state was found to be stable in the gap (though the crossing (0/−2) lies only 0.03 eV inside the conduction band).", "At a charge of 0, one Hg atom nearby moves 1.0 Å towards the site, and then has 1 Ge at 2.72 Å and 3 S at 2.81 to 3.02 Å.", "At a charge of −2 it or the atoms near it can rearrange, but the best such structure that was found misses being stable by 0.05 eV where it comes nearest: one Hg atom nearby moves 1.7 Å towards the site, and then has 2 Cu at 2.79 Å, 1 Ge at 2.93 Å and 3 S at 3.07 to 3.37 Å.", "These numbers aren't settled, and are only for information. With the Fermi level at the valence-band top, the formation energy came out at 2.59 eV at a charge of −1."]}, "run_times": {"this_property": ["Our DFT code, HSE06 single point with band energies (8 atoms, 5×5×5 k-mesh, bands at 2 k-points): 45 s on 16 vCPUs (AMD EPYC).", "Our DFT code, r²SCAN single point with band energies (8 atoms, 147 k-points, bands at 4 k-points): 6 s on 4 vCPUs (AMD EPYC).", "Our DFT code, r²SCAN DFPT permittivity and Born charges with their ground state (8 atoms, 75 k-points): 5.3 min on 4 vCPUs (AMD EPYC).", "Our DFT code, r²SCAN DFPT Γ-point phonons with their ground state (8 atoms, 75 k-points): 6.4 min on 16 vCPUs (AMD EPYC).", "pydefect, finite-size charge corrections, 12 runs: 2 to 3 s each on 4 vCPUs (Intel Xeon), summing to 25 s.", "Its runs, timed or not, include those on the perfect crystal, and any on an element, but not those behind its hull of competing phases."]}}